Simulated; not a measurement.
{"formula": "ZnBrF", "space_group": "P2_1/c", "property": "refractive index and optical absorption", "method": {"name": "r²SCAN+rVV10 by independent particles, moved to HSE06's gap, without excitons, local fields, phonons or spin–orbit coupling", "program": "dft", "known_error": "In our tests on 54 crystals with direct gaps over 1.2 eV, it missed the refractive index measured below the gap by 3% on average, while Abbe numbers were about a quarter too high, and absorption near the edge was often only half the measured."}, "notes": ["Local fields would lower the index and the absorption most for light polarised perpendicular to its layers. In our tests on four layered semiconductors, that index less the one within the layers was 0.2 to 0.6 too high, so a large birefringence may be half the real one, and a small one many times too small or of the wrong sign.", "The onsets rest on HSE06's gap, which is too narrow in such halides, and leave out excitons, which lower a real edge and so take back part of that error. In our tests on five, that gap lay from 1.5 eV under the measured edge of absorption to 0.3 above it.", "The remaining notes are on the crystal's structure and ground state.", "The gap of a halide in r²SCAN+rVV10 is typically 25 to 35% too narrow, by our tests."], "structure": {"cell": {"a": 8.154, "b": 4.983, "c": 7.202, "beta": 104.93}, "sites": [["Zn", "4e", 0.1538, 0.1827, 0.2857], ["Br", "4e", 0.3239, 0.1052, 0.6077], ["F", "4e", 0.0473, 0.6454, 0.6837]], "relaxed_in": "r²SCAN+rVV10", "starting_structure": "a calculated one from the Alexandria database"}, "values": {"refractive_index_at_long_wavelengths": 1.66, "electronic_permittivity": 2.75, "refractive_index_at_589_nm": 1.68, "refractive_index_at_589_nm_by_polarisation": {"along b": 1.61, "nearly perpendicular to the bc plane": 1.67, "at 3° from c": 1.77}, "birefringence_at_long_wavelengths": 0.145, "birefringence_at_589_nm": 0.157, "abbe_number": 37, "onset_of_direct_absorption_at_1_per_μm_eV": 5.24, "onset_above_band_gap_eV": 0.17, "onset_of_direct_absorption_at_10_per_μm_eV": 5.83, "direct_absorption_at_589_nm_per_μm": 0, "efficiency_of_an_ideal_solar_cell_0.5_μm_thick_by_direct_absorption_percent": 0.0}, "ground_state": {"method": "r²SCAN+rVV10", "program": "dft", "energy_above_hull_meV_per_atom": 98, "magnetic_order": "none"}, "notes_on_the_results": {"notes": ["Every transition is moved up by 0.99 eV, which makes the least direct gap 5.19 eV, as in HSE06. The band gap in HSE06 is 5.07 eV, and without phonons nothing is absorbed between the two.", "The transition across r²SCAN+rVV10's least direct gap, at Γ, is allowed: its Kane energy 2|p|²/m is 1.56 eV, as a mean over polarisations. Another strong transition lies only 0.09 eV higher, and isn't counted.", "Some polarisation reaches 1 per μm at 5.20 eV, and at 5.30 eV all of them do, a spread of 0.10 eV. The first polarisation lies along b and the last at 40° from a, 90° apart.", "Up to 12 eV, the mean ε₂, smoothed by 0.1 eV, has peaks of 2.6 at 7.8 eV, 3.3 at 9.0 eV and 3.3 at 11.6 eV."]}, "run_times": {"this_property": ["HSE06 single point with band energies (12 atoms, 24 k-points, bands at 6 k-points): 26 s on 16 vCPUs (Intel Xeon).", "r²SCAN+rVV10 single point with independent-particle optics (12 atoms, 60 k-points, 30-point k-mesh for the optics, 105 bands, k·p interpolation between the k-points): 61 s on 4 vCPUs (Intel Xeon).", "r²SCAN+rVV10 single point with independent-particle optics (12 atoms, 60 k-points, 1 k-point for the optics, 27 empty bands): 37 s on 4 vCPUs (Intel Xeon).", "Together these used 13 vCPU-minutes."]}}